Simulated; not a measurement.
{"formula": "Cu12Sb4S13", "space_group": "I-43m", "property": "relaxed structure and ground state", "method": {"name": "PBE", "program": "dft", "in_general": "The crystal is relaxed with density functional theory in a plane-wave PAW code, using PBE, a GGA functional, with spin. DFT starts from a learned potential's guess (PET-MAD or PET-OMat) where that lies near the starting structure, and from the starting structure too where the guess goes far. A few collinear magnetic orders are tried wherever a moment survives, and the relaxation keeps the starting symmetry unless such an order lowers it. All this is at 0 K, for perfectly ordered crystals, without zero-point energy, spin–orbit coupling, a Hubbard U or long-range dispersion forces."}, "values": {"volume_Å3_per_atom": 19.33, "density_g_per_cm3": 4.94, "formation_energy_eV_per_atom": -0.23, "band_gap_eV": 0.0, "magnetic_order": "none"}, "structure": {"cell": {"a": 10.389}, "sites": [["Cu", "12d", 0.25, 0.5, 0], ["Cu", "12e", 0.2223, 0, 0], ["Sb", "8c", 0.2283, 0.2283, 0.2283], ["S", "2a", 0, 0, 0], ["S", "24g", 0.1161, 0.1161, 0.6347]], "relaxed_in": "PBE", "starting_structure": "a measured one from the Crystallography Open Database", "before_relaxation": {"space_group": "I-43m", "cell": {"a": 10.329}, "sites": [["Cu", "12d", 0.25, 0.5, 0], ["Cu", "12e", 0.2178, 0, 0], ["Sb", "8c", 0.2313, 0.2313, 0.2313], ["S", "2a", 0, 0, 0], ["S", "24g", 0.116, 0.116, 0.6369]]}}, "measured": ["Measured at 295 K: a = 10.329 Å (Pfitzner et al., Acta Crystallographica B, 1997; COD 2101864). The relaxed volume is 1.8% larger. In the measured cell, the relaxed fractional coordinates put every atom within 0.06 Å of its measured place."], "notes_on_the_results": {"notes": ["Relaxed Cu₁₂Sb₄S₁₃: space group I-43m, 29 atoms in the primitive cell, 19.33 Å³ per atom, 4.94 g/cm³", "Neighbours: Cu1 has 4 S at 2.31 Å [CuS₄ tetrahedron]. Cu2 has 3 S (2 at 2.26 and 1 at 2.31 Å) [distorted CuS₃ trigonal plane]. Sb has 3 S at 2.48 Å [SbS₃ trigonal pyramid]. S1 has 6 Cu at 2.31 Å. S2 has 3 Cu (1 at 2.26 and 2 at 2.31 Å) and 1 Sb at 2.48 Å. The shortest Cu–Cu distance is 3.27 Å and Cu–Sb 3.36 Å.", "Formation energy: −0.230 eV per atom, from fcc Cu (space group Fm-3m), rhombohedral Sb (space group R-3m) and orthorhombic S₈ (space group Fddd).", "Magnetism: no moments. No lower state came from starting with parallel or opposed spins.", "Band gap (PBE): none, so it is a metal. Its Fermi level lies less than 0.1 eV below a gap of about 1.1 eV, with 2 holes between them for every 29 atoms. The density of states at the Fermi level, averaged over about 0.1 eV, is 0.89 per eV per atom."]}, "run_times": {"this_calculation": ["PBE single point, 7 runs (29 atoms): from 33 s (4×4×4 k-mesh, light settings) to 6.8 min (4×4×4 k-mesh, spin-polarised, light settings) on 4 vCPUs (Intel Xeon), summing to 20 min.", "PBE single point, 4 runs (spin-polarised, light settings): from 58 s (58 atoms, 32 k-points) to 1.7 min (29 atoms, 4×4×4 k-mesh) on 16 vCPUs, summing to 5.3 min.", "PBE relaxation (29 atoms, 5×5×5 k-mesh, 6 steps): 70 s on 16 vCPUs (AMD EPYC).", "PBE single point with band energies (29 atoms, 5×5×5 k-mesh, bands at 29 k-points): 27 s on 16 vCPUs (AMD EPYC).", "Together these used 3.2 vCPU-hours."]}}